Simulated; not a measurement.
{"what": "Modifying a surface, as before an etch: added Br, on bare Ru(10-10)", "coverage": "2 Br atoms in the cell, which is 2.2 per nm², or 1/4 for each (1×1) cell of the unreconstructed face", "series": "The coverage changes, through 1, 2, 4, 6, 8, 12 and 16 in the cell.", "method": "Plane-wave PAW DFT in our DFT code, with a smooth cutoff centred on 570 eV, a shifted 3×4 mesh, a dipole correction, and Gaussian smearing of 0.2 eV, extrapolated to zero. Slabs and gases were relaxed in r²SCAN+rVV10. RPBE and rev-vdW-DF2 are single points on the r²SCAN+rVV10 structures and lattice, and of those only rev-vdW-DF2 has dispersion. The cell keeps the untreated lattice, so a modified layer can be strained. Energies have no zero-point, thermal or spin–orbit terms, and none is a barrier. Each slab's energy had a search for lower electronic states, spin-polarised ones included. Each gas is the lowest of a few shapes, in each functional's own lowest spin, which needn't be the measured ground state.", "starting_surface": "Ru₆₄, over 91.7 Å². The slab was cut from the bulk crystal, with 8 atomic layers. The lowest 2 are held at the bulk's places.", "search": "Basin hopping with short anneals, on the learned potentials PET-MAD-XS and PET-MAD-S (1.6), which have no spin, tried 7,743 structures, with the added atoms on the surface, in its bonds and beneath it. The lowest structures with other added elements were also tried here, first on a learned potential. The structure shown was missed by this coverage's own search, and made from the lowest with another element in the added one's place. The surface's own atoms could move, but none was added or lost. A structure didn't count if a molecule had come off, if two like added atoms had bonded, if one lay among the held atoms, or if it stood over 6 Å above the starting top. DFT calculated 15 of them and relaxed 4, with PET-MAD-S choosing the optimiser's steps. The lowest in this cell needn't be the real surface's form, nor one that it can reach.", "known_errors": "This kind's check against measurements passed for structures, and missed for energies and levels. In r²SCAN+rVV10, 25 bond lengths of adatoms on metals, Si and Ge were off by a mean 1.3% (0.03 Å), and the commonest site was right in all 30 layers, though for I on Ni(100) the lowest structure was a rebuilt one, and not the measured overlayer. It overbound H, O, Cl and I on metals by a mean 12% of the bond to the free atom (0.41 eV in 14 cases, against a mark of 8%), and by 28% in the four with a halogen. On those 14, rev-vdW-DF2 erred by 12% and RPBE by 5%. They take the lowest calculated coverage, which can be below the measured one. In r²SCAN+rVV10, eight changes of a work function, ionisation energy or electron affinity were off by a mean 38% (0.51 eV, against a mark of 25%), and 11 of 12 measured signs were right. The largest error was 87% (2.6 eV), for O on diamond, where the search found a rebuilt layer that the real surface needn't have. Against nine measured enthalpies of reactions among main-group gases, the bare electronic energies were off by a mean 2% (0.16 eV) in r²SCAN+rVV10, 8% in RPBE, 5% in rev-vdW-DF2 and 2% in HSE06. Against four of tungsten's fluorides, which also lack spin–orbit coupling, r²SCAN+rVV10 overbound by a mean 7% (0.9 eV). Removal energies haven't been checked against measurements, and aren't etch rates. They can jump by several eV between coverages, with how well the hole heals. Of about 1,600 whose remaining atoms another calculation also reached, a fifth were over 10% lower with the rest in its lowest known form. RPBE's removal energies can be far below the others'. In one test each on Si, TiN and HfO₂, relaxing the slabs in RPBE at its own volume raised them by 1, 5 and 19% (up to 0.65 eV), which closed under a fifth of that difference. A second search, twice as hard and from another seed, ended over 0.05 eV a cell above or below the first in 3 of 78 plain overlayers, and in 33 of 76 rebuilt layers. Those 33 differed by a median 3% of the mean reaction energy (0.04 eV), and four by over 10%. On the same structures and one k-point, VASP differed from our DFT code by a mean 0.7% in both 173 reaction energies (0.01 eV) and 100 removal energies (0.03 eV).", "doubts": ["Some of these results are doubtful; see the notes after them."], "lowest_structure_in_r²SCAN+rVV10": "The added atoms lie on the surface, and break none of its back bonds.", "reaction_energies_eV (negative is downhill)": [{"reaction": "1/2 Br₂(g) → Br(surface)", "mean_from_the_starting_surface": {"r²SCAN+rVV10": -2.72, "RPBE": -2.06, "rev-vdW-DF2": -2.51}, "methods_on_its_sign": "they agree", "mean_from_1_to_2_in_the_cell": {"r²SCAN+rVV10": -2.75, "RPBE": -2.05, "rev-vdW-DF2": -2.53}}, {"reaction": "Br(g) → Br(surface)", "mean_from_the_starting_surface": {"r²SCAN+rVV10": -3.89, "RPBE": -3.17, "rev-vdW-DF2": -3.75}, "methods_on_its_sign": "they agree"}, {"reaction": "HBr(g) → Br(surface) + 1/2 H₂(g)", "mean_from_the_starting_surface": {"r²SCAN+rVV10": -2.2, "RPBE": -1.58, "rev-vdW-DF2": -2.07}, "methods_on_its_sign": "they agree"}], "taking_off_an_atom": {"about": "The energy to take one atom of the surface into the gas, alone or with ligands from within 5 Å. PET-MAD-S ranked up to 12 unlike atoms that have enough within that reach, mostly with only their own and the nearest others, and DFT relaxed what the easiest of those left behind. That had no further search, so each value is an upper bound on its reaction's energy in this cell. A lone atom was taken from a modified site. Bonds and moves are net changes, since a like atom can drop into the hole. Only these products were tried.", "from_this_surface": [{"leaves_as": "Ru(g)", "its_unpaired_electrons_in_r²SCAN+rVV10": 4, "energy_eV": {"r²SCAN+rVV10": 7.95, "RPBE": 7.13, "rev-vdW-DF2": 8.35}, "methods_on_the_sign": "they agree", "bonds_cut": {"Ru–Ru": 8, "Ru–Br": 1}, "net_bonds_gained_by_the_rest": {"Ru–Br": 1}, "atoms_tried": 1, "largest_move_of_the_rest_Å": 1.09, "doubts": ["Some of these results are doubtful; see the notes after them."], "with_the_rest_in_its_lowest_known_form": {"about": "Another calculation reached a lower structure of the remaining atoms, by taking RuBr₄ off the surface with added Br (6 in the cell). Getting there from this one may take several hops, which weren't calculated, or only another order of the spins.", "energy_eV": {"r²SCAN+rVV10": 7.84, "RPBE": 6.9, "rev-vdW-DF2": 8.22}, "doubts": ["Some of these results are doubtful; see the notes after them."], "notes_on_the_results": {"doubts": ["It's magnetic in r²SCAN+rVV10 (13.2 μB over all atoms) but hardly or not at all in RPBE, so that may be r²SCAN's known excess of magnetism.", "In r²SCAN+rVV10 the program warned of: unconfirmed state.", "In RPBE the program warned of: unconfirmed state.", "In rev-vdW-DF2 the program warned of: unconfirmed state."]}}, "notes_on_the_results": {"doubts": ["It's magnetic in r²SCAN+rVV10 (13.0 μB over all atoms) but hardly or not at all in RPBE, so that may be r²SCAN's known excess of magnetism.", "In r²SCAN+rVV10 the program warned of: unconfirmed state.", "In RPBE the program warned of: unconfirmed state.", "In rev-vdW-DF2 the program warned of: unconfirmed state."]}}], "from_the_starting_surface": [{"leaves_as": "Ru(g)", "its_unpaired_electrons_in_r²SCAN+rVV10": 4, "energy_eV": {"r²SCAN+rVV10": 7.91, "RPBE": 6.92, "rev-vdW-DF2": 8.22}, "methods_on_the_sign": "they agree", "bonds_cut": {"Ru–Ru": 8}, "atoms_tried": 3, "largest_move_of_the_rest_Å": 0.07, "doubts": ["Some of these results are doubtful; see the notes after them."], "notes_on_the_results": {"doubts": ["It's magnetic in r²SCAN+rVV10 (13.0 μB over all atoms) but hardly or not at all in RPBE, so that may be r²SCAN's known excess of magnetism.", "In r²SCAN+rVV10 the program warned of: unconfirmed state.", "In RPBE the program warned of: unconfirmed state.", "In rev-vdW-DF2 the program warned of: unconfirmed state."]}}]}, "the_modified_layer": {"about": "All in r²SCAN+rVV10, as means over each group. For the surface's own atoms, two numbers are the values before and after the modification. Bonds are judged by distance. A back bond joins two of the starting surface's atoms, other than H and terminal groups, and counts as broken once it's 25% longer or another atom has gone into it. ICOHP (more negative for a stronger covalent bond, and not a bond energy) and the bond order ICOBI come from our DFT code's own, still provisional projection, and compare only between bonds of the same elements. Bader's charges are left out where their basins are in doubt. Löwdin's depend on the projection, and show only trends.", "added_atoms": [{"atoms": "2 Br, bonded to 2 Ru", "height_over_those_Å": 2.14, "Bader_charge_e": -0.38, "Löwdin_charge_e": -0.21, "Br–Ru": {"length_Å": 2.522, "ICOHP_eV": -2.32, "ICOBI": 0.38}}], "lowest_and_highest_added_atom_over_the_starting_top_Å": [2.17, 2.17], "mean_distance_to_the_nearest_like_added_atom_Å": {"Br": 4.25}, "the_surface's_atoms": [{"atoms": "4 Ru, bonded to 1 Br of the added atoms", "rise_Å": 0.04, "Bader_charge_e": [-0.04, 0.08], "change_of_Löwdin_charge_e": 0.06, "size_of_the_Hirshfeld_moment_μB": [0.75, 0.33], "back_bonds_an_atom": {"before": 8.0, "kept": 8.0}, "kept_back_bonds": {"to": "Ru", "length_Å": [2.627, 2.643], "ICOHP_eV": [-1.64, -1.56], "ICOBI": [0.386, 0.359]}}], "broken_back_bonds_in_the_cell": 0, "the_cell's_net_and_summed_absolute_moments_μB": {"before": [-0.0, 13.8], "after": [0.0, 12.4], "note": "6.8 of that last sum lies on the held atoms at the slab's back, and not in the modified layer."}}, "levels_eV": {"work_function_before_and_after": {"r²SCAN+rVV10": [4.86, 5.07], "RPBE": [4.57, 4.79], "rev-vdW-DF2": [5.01, 5.15]}, "its_change": {"r²SCAN+rVV10": 0.21, "RPBE": 0.23, "rev-vdW-DF2": 0.13}}, "other_structures": {"others_that_r²SCAN+rVV10_relaxed_to_within_0.01_to_0.2_eV_a_cell": 2}, "structure": {"about": "Relaxed in r²SCAN+rVV10, in Cartesian Å, and without its 32 deepest atoms.", "cell": [[10.788, 0.0, 0.0], [0.0, 8.504, 0.0], [0.0, 0.0, 27.0]], "added": ["Br 6.74 7.44 11.81", "Br 6.74 3.19 11.81"], "others": ["Ru 5.40 7.44 9.67", "Ru 8.08 7.44 9.67", "Ru 5.40 3.19 9.67", "Ru 8.08 3.19 9.67", "Ru 0.02 3.19 9.64", "Ru 0.02 7.44 9.64", "Ru 2.68 3.19 9.64", "Ru 2.68 7.44 9.64", "Ru 1.35 1.06 8.96", "Ru 1.35 5.31 8.96", "Ru 9.43 1.06 8.95", "Ru 9.43 5.32 8.95", "Ru 4.05 1.06 8.95", "Ru 4.05 5.31 8.95", "Ru 6.74 1.06 8.93", "Ru 6.74 5.31 8.93", "Ru 6.74 3.19 7.43", "Ru 6.74 7.44 7.43", "Ru 1.35 3.19 7.43", "Ru 1.35 7.44 7.43", "Ru 9.45 3.19 7.41", "Ru 4.03 3.19 7.41", "Ru 9.45 7.44 7.41", "Ru 4.03 7.44 7.41", "Ru 8.09 5.31 6.66", "Ru 5.39 1.06 6.66", "Ru 5.39 5.31 6.66", "Ru 8.09 1.06 6.66", "Ru 10.79 1.06 6.65", "Ru 10.79 5.31 6.65", "Ru 2.70 1.06 6.65", "Ru 2.70 5.31 6.65"]}, "notes_on_the_results": {"doubts": ["It's magnetic in r²SCAN+rVV10 (12.4 μB over all atoms) but hardly or not at all in RPBE, so that may be r²SCAN's known excess of magnetism.", "In r²SCAN+rVV10 the program warned of: unconfirmed state.", "In RPBE the program warned of: unconfirmed state.", "In rev-vdW-DF2 the program warned of: unconfirmed state.", "Of the starting surface: It's magnetic in r²SCAN+rVV10 (13.8 μB over all atoms) but hardly or not at all in RPBE, so that may be r²SCAN's known excess of magnetism."]}, "run_times": ["r²SCAN+rVV10 relaxation of the starting surface in our DFT code, with other functionals' single points (64 atoms): 5,924 s on 16 vCPUs (AMD EPYC).", "r²SCAN+rVV10 relaxations of a gas in our DFT code, with other functionals' single points, 5 runs (1 to 2 atoms): 29 to 625 s each on 8 vCPUs (AMD EPYC).", "relaxations with the treatment undone, on the learned potential PET-MAD-S (1.6): 27 s on 32 vCPUs (AMD EPYC 9755).", "r²SCAN+rVV10 relaxations of the surfaces that products leave behind, in our DFT code, with other functionals' single points, 2 runs (63 to 65 atoms): 2,002 to 2,147 s each on 32 vCPUs (AMD EPYC).", "basin hopping on the learned potentials PET-MAD-XS and PET-MAD-S (1.6), 2 runs (66 atoms): 520 to 594 s each on 16 vCPUs (AMD EPYC, Intel Xeon).", "r²SCAN+rVV10 relaxations of a coverage's candidates in our DFT code, with other functionals' single points, 2 runs (66 atoms): 3,291 to 9,226 s each on 32 vCPUs (AMD EPYC).", "relaxations with a learned potential, and not DFT, 2 runs (66 atoms): 1 s each on one shared H100."]}